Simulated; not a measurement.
{"title": "H₂O(g) → OH* + H*, at two bonded surface atoms (bare Ga and bare P) on GaP(110)", "sort": "dissociative adsorption", "process": "epitaxy on GaP from the vapour, or its doping, pretreatment or contamination", "equation": "H₂O(g) → OH* + H*", "surface": "GaP(110): unreconstructed, and the face of cleavage rather than the usual one of growth. It is clean. The site is two bonded surface atoms (Ga and P), which are bare. In the equation, * marks a group on the surface.", "molecules": ["water"], "series": [{"series": "dissociative adsorption, as the reaction changes (crystal: GaP; face: (110); cover of the other sites: none; at two bonded surface atoms (bare Ga and bare P))", "what_changes": "the reaction", "here": "H₂O(g) → OH* + H*"}, {"series": "dissociative adsorption, as the crystal changes (reaction: H₂O(g) → OH* + H*; face: (110); cover of the other sites: none; site: two bonded surface atoms)", "what_changes": "the crystal", "here": "GaP, at two bonded surface atoms (bare Ga and bare P)"}, {"series": "dissociative adsorption, as the face changes (reaction: H₂O(g) → OH* + H*; crystal: GaP; cover of the other sites: none)", "what_changes": "the face", "here": "(110), at two bonded surface atoms (bare Ga and bare P)"}], "method": {"slab": "The slab has 5 atomic layers, and was built at the bulk's r²SCAN+rVV10 lattice constants. Its lowest layer is held, as is the underside's ending of H. The top's reconstruction and cover were chosen, and weren't tested against others. For this record DFT relaxed all but the 24 held atoms of the slab's 72 (Ga₃₀P₃₀H₁₂), in a periodic cell of 11.53 by 10.87 Å at 90° (1.25 nm²) that is 25 Å high. Any DFT that went into making the slab beforehand, as for its lattice constants, was done in our DFT code, another plane-wave PAW code.", "dft": "Plane-wave PAW DFT in VASP 6.6.1, with a cutoff of 500 eV, a 2×2 mesh of k-points shifted from Γ by 0.5 and 0.5 of a step, Gaussian smearing of 0.02 eV and a dipole correction. Each gas is one molecule in a box, at the same cutoff. The PAW datasets are VASP's Ga_d, H_GW, O_GW_new and P_h, whose projectors are applied in real space on slabs. Structures were converged on r²SCAN+rVV10's own forces, to 0.03 eV/Å unless a doubt says otherwise, by our optimiser, in which a learned potential only chooses the next point. Each energy is then a single point from a fresh start, with its total moment held at a whole number. Where a closed shell on a slab had orbitals that polarise easily, or a narrow gap, a start with opposed moments was tried too, and a triplet if that won, if the gap was narrow or, in r²SCAN+rVV10, if one atom had filled and empty levels close together. A molecule with a small gap was tried at other total moments. Other methods began from r²SCAN+rVV10's moments, and on a slab kept an open shell's total. The lowest state is given, and that search can miss a lower one. The values in HSE06-D3(BJ), rev-vdW-DF2 and RPBE are such single points on r²SCAN+rVV10's structures, and not those methods' own minima or saddles. RPBE has no dispersion term, so can put a state that dispersion binds, as it does a large adsorbed molecule, far too high. Short launches in RPBE start each run, seed its spins, and print the charges of r²SCAN+rVV10's orbitals, which they then hold still. Their energies and forces, of which VASP can warn, aren't used.", "search": "Paths were searched with the potential PET-MAD (PET-MAD-S 1.6, learned from r²SCAN without spin), with D3(BJ) added. From 2 choices of reacting atoms it relaxed 97 poses with the bonds half made, tried to climb from 14 of them to saddles, and drove the bonds from 10 other starts, and found 7 paths, repeats included. The choices were of these sorts: OH goes to the Ga atom and H to the P atom; OH goes to the P atom and H to the Ga atom. 2 of the lowest paths were then tried in DFT. The record gives one that runs downhill from the gas if there is one, and otherwise the lowest, preferring those without side reactions. Each saddle has a negative curvature in DFT, and was followed down on both sides. A lower path, or another reaction altogether, may exist. Any barrier between the gas and the path's start wasn't searched for in DFT.", "zero_point_terms": "They are harmonic, from the vibrations of 9 atoms at and around the reacting bonds, with all the others held. Each is for r²SCAN+rVV10's own states, and needn't suit a method whose value is between others. DFT's are from central differences of 0.03 Å, which soften the turning of an X–H, so that a free H₂'s or HF's reads up to about 200i cm⁻¹. "}, "known_errors": ["This sort of step missed our check against measurements. Against 3 measured activation energies of hydrides' and HCl's sticking on Si(001) and Ge(001), with zero-point terms added and the lowest of our mechanisms for each, r²SCAN+rVV10 was off by 0.33 eV on average (98% of their mean size), and too low in each. On the same structures the error was 0.26 eV (77%) in HSE06-D3(BJ), 0.21 eV (62%) in rev-vdW-DF2, 0.19 eV (57%) in RPBE. An apparent activation energy of sticking is only a rough measure of the saddle's energy from the gas. These checks, and any counts of repeated searches, are from calculations in our DFT code, another code. On our DFT code's structures for 81 cases, VASP's barriers and energies differed from that code's by a mean 0.016 eV in r²SCAN+rVV10 (1.4% of their mean size), by 0.009 eV or less in HSE06-D3(BJ) and RPBE (under 1%), and by 0.031 eV in rev-vdW-DF2 (3%). In the 38 quickest of 64 cases that were repeated whole, r²SCAN+rVV10's values differed by a median 0.013 eV (1%). But three of those searches ended with another path or site, and had values up to fourfold, or 1.5 eV, apart.", "In 94 random steps of this kind, a second search with two to four times the tries found a path more than 0.1 eV lower, or one with no barrier, in 6, where barriers averaged 1.0 eV. Six slower ones hadn't ended, and neither search can find a mechanism that wasn't among its routes.", "In our DFT code, a finer k-mesh moved barriers and reaction energies by under 0.01 eV on average (under 1%), and by 0.17 eV at most.", "Energies are electronic ones, extrapolated to no smearing, with no zero-point, thermal or entropy terms and no spin–orbit coupling. They hold for this slab and coverage, and the slab's size wasn't varied for this case."], "reacting_bonds": {"site_and_mechanism": "OH goes to the Ga atom and H to the P atom", "bonds_to_form": ["O73–Ga5", "H74–P2"], "bonds_to_break": ["O73–H74"]}, "outcome": "One saddle was found on the path.", "values": [{"quantity": "barrier", "definition": "The energy of the saddle less that of the adsorbed complex. The path itself starts 0.14 eV above the latter, and no barrier between those two was calculated.", "eV": {"r²SCAN+rVV10": 1.52, "HSE06-D3(BJ)": 1.6, "rev-vdW-DF2": 1.46, "RPBE": 1.47}, "agreement": "The slab's 3 methods with dispersion span 0.14 eV, or 9% of r²SCAN+rVV10's value.", "zero_point_term_to_add_eV": {"r²SCAN+rVV10": -0.16}}, {"quantity": "saddle's energy from the gas", "definition": "The energy of the saddle less that of the reactants apart. It's negative where the saddle lies below the gas's level.", "eV": {"r²SCAN+rVV10": 0.42, "HSE06-D3(BJ)": 0.56, "rev-vdW-DF2": 0.51, "RPBE": 0.94}, "agreement": "The slab's 3 methods with dispersion agree on the sign, and span 0.14 eV, or 33% of r²SCAN+rVV10's value. RPBE, without dispersion, has the same sign as r²SCAN+rVV10.", "zero_point_term_to_add_eV": {"r²SCAN+rVV10": -0.06}}, {"quantity": "reverse barrier", "definition": "The energy of the saddle less that of the path's end.", "eV": {"r²SCAN+rVV10": 1.23, "HSE06-D3(BJ)": 1.29, "rev-vdW-DF2": 1.19, "RPBE": 1.23}, "agreement": "The slab's 3 methods with dispersion span 0.10 eV, or 8% of r²SCAN+rVV10's value.", "zero_point_term_to_add_eV": {"r²SCAN+rVV10": -0.06}}, {"quantity": "adsorption energy", "definition": "The energy of the adsorbed complex less that of the reactants apart. It's negative where the gas binds, before it reacts. Only places near the reacting sites were searched.", "eV": {"r²SCAN+rVV10": -1.1, "HSE06-D3(BJ)": -1.04, "rev-vdW-DF2": -0.95, "RPBE": -0.52}, "agreement": "The slab's 3 methods with dispersion agree on the sign, and span 0.15 eV, or 14% of r²SCAN+rVV10's value. RPBE, without dispersion, has the same sign as r²SCAN+rVV10.", "zero_point_term_to_add_eV": {"r²SCAN+rVV10": 0.1}}, {"quantity": "reaction energy", "definition": "The energy of the path's end less that of the reactants apart. It's negative where the step releases energy. The product is the minimum in which this path ends, and may not be the lowest.", "eV": {"r²SCAN+rVV10": -0.8, "HSE06-D3(BJ)": -0.73, "rev-vdW-DF2": -0.68, "RPBE": -0.29}, "agreement": "The slab's 3 methods with dispersion agree on the sign, and span 0.12 eV, or 15% of r²SCAN+rVV10's value. RPBE, without dispersion, has the same sign as r²SCAN+rVV10.", "zero_point_term_to_add_eV": {"r²SCAN+rVV10": 0.0}}], "rate_constants": {"about": "log₁₀ of rates in s⁻¹ over one saddle at one site, by harmonic transition-state theory. Each takes its method's energies, and r²SCAN+rVV10's quantum vibrations of the atoms that the zero-point terms cover, with those under 50 cm⁻¹ raised to that. The spread is that of the methods with dispersion. It isn't the whole error, since tunnelling, other paths, anharmonic motion and the other atoms' entropy are left out. None is given where a barrier is too low for the theory, or from a molecule that the method binds by under 3kT. They haven't been checked against measurements, and aren't rates of growth or etching.", "tables": [{"of": "From the gas over the saddle. It's for a free site and an ideal gas at 1 Torr, and holds while adsorbed molecules mostly desorb again. None is given where they would mostly fill the site.", "rates": [{"celsius": 400, "log10_per_second": {"r²SCAN+rVV10": -0.3, "HSE06-D3(BJ)": -1.3, "rev-vdW-DF2": -0.9, "RPBE": -4.2}, "spread_in_decades": 1.0}, {"celsius": 550, "log10_per_second": {"r²SCAN+rVV10": 0.3, "HSE06-D3(BJ)": -0.6, "rev-vdW-DF2": -0.3, "RPBE": -2.9}, "spread_in_decades": 0.9}, {"celsius": 700, "log10_per_second": {"r²SCAN+rVV10": 0.7, "HSE06-D3(BJ)": 0.0, "rev-vdW-DF2": 0.2, "RPBE": -2.0}, "spread_in_decades": 0.7}]}, {"of": "From the adsorbed complex over the saddle. The molecule can desorb instead, so this doesn't rank gases by how readily they react.", "rates": [{"celsius": 400, "log10_per_second": {"r²SCAN+rVV10": 2.8, "HSE06-D3(BJ)": 2.2, "rev-vdW-DF2": 3.2, "RPBE": 3.2}, "spread_in_decades": 1.0}, {"celsius": 550, "log10_per_second": {"r²SCAN+rVV10": 4.7, "HSE06-D3(BJ)": 4.2, "rev-vdW-DF2": 5.1, "RPBE": 5.0}, "spread_in_decades": 0.9}, {"celsius": 700, "log10_per_second": {"r²SCAN+rVV10": 6.0, "HSE06-D3(BJ)": 5.6, "rev-vdW-DF2": 6.3, "RPBE": 6.3}, "spread_in_decades": 0.7}]}, {"of": "Backwards from the path's end over the saddle.", "rates": [{"celsius": 400, "log10_per_second": {"r²SCAN+rVV10": 3.5, "HSE06-D3(BJ)": 3.0, "rev-vdW-DF2": 3.8, "RPBE": 3.5}, "spread_in_decades": 0.8}, {"celsius": 550, "log10_per_second": {"r²SCAN+rVV10": 5.1, "HSE06-D3(BJ)": 4.7, "rev-vdW-DF2": 5.4, "RPBE": 5.1}, "spread_in_decades": 0.7}, {"celsius": 700, "log10_per_second": {"r²SCAN+rVV10": 6.3, "HSE06-D3(BJ)": 5.9, "rev-vdW-DF2": 6.5, "RPBE": 6.3}, "spread_in_decades": 0.6}]}]}, "notes": ["HSE06-D3(BJ)'s exact exchange is on VASP's coarser grid (PRECFOCK = Fast). "], "states": {"about": "All of these are r²SCAN+rVV10's, unless a key names another method. An atom's number is its place in the cell, and a bonded neighbour is any atom within about 1.3 times the sum of the covalent radii, which at a saddle can be a mere contact. Energies count from the surface before the step, with any arriving gas far away. An imaginary wavenumber is from DFT's curvature along a direction that the optimiser's model gave, so its size is roughly a lower limit. Stiff vibrations are the harmonic ones above 1300 cm⁻¹, of the atoms around the reacting bonds alone. A slab's gap and edges are those of the whole thin slab at its k-points, surface states and underside included, so they aren't the material's own. Those points omit Γ, so they can overstate even the slab's gap, and serve only to compare states. Where a molecule has no bound empty level, its LUMO is a state of its box. The dipole is the whole cell's, and is positive where its positive end is on top. Bader's charges are from VASP's smooth valence density, in basins that critic2 found, and in tests lay up to 0.23 e from those of our DFT code (about 6% of Si's, and 10% of H's). ", "in_order": [{"state": "the surface before the step", "is": "a minimum", "bonded_neighbours_Å": {"P2": "Ga5 2.31, Ga4 2.31, Ga14 2.37", "Ga5": "P2 2.31, P3 2.31, P17 2.32"}, "bader_charges_e": {"P2": -0.77, "Ga5": 0.8}, "gap_eV": {"r²SCAN+rVV10": 1.87, "HSE06-D3(BJ)": 2.34}, "band_edges_from_the_vacuum_eV": {"r²SCAN+rVV10": {"highest_filled": -5.79, "lowest_empty": -3.92}, "HSE06-D3(BJ)": {"highest_filled": -6.03, "lowest_empty": -3.69}}, "dipole_e_Å": -0.24}, {"state": "the arriving gas", "is": "a molecule of H₂O", "lengths_Å": {"O73–H74": 0.96}, "stiff_vibrations_per_cm": [1631, 3777, 3881], "bonded_neighbours_Å": {"O73": "H75 0.96, H74 0.96", "H74": "O73 0.96"}, "bader_charges_e": {"O73": -1.24, "H74": 0.61}, "homo_lumo_gap_eV": {"r²SCAN+rVV10": 7.2, "HSE06-D3(BJ)": 7.96}}, {"state": "the adsorbed complex", "is": "a minimum off the path, the lowest that was found with the gas whole, which may lie at another site", "energy_eV": -1.1, "lengths_Å": {"O73–H74": 0.98, "O73–Ga5": 2.11, "H74–Ga5": 2.62}, "stiff_vibrations_per_cm": [1624, 3426, 3456], "bonded_neighbours_Å": {"Ga5": "O73 2.11, P17 2.34, P3 2.34, P2 2.34", "O73": "H75 0.98, H74 0.98, Ga5 2.11", "H74": "O73 0.98"}, "bader_charges_e": {"Ga5": 0.98, "O73": -1.26, "H74": 0.63, "sum over the atoms from the gas": 0.0}, "gap_eV": {"r²SCAN+rVV10": 1.91, "HSE06-D3(BJ)": 2.39}, "dipole_e_Å": -0.15}, {"state": "the path's start", "is": "a minimum", "energy_eV": -0.96, "lengths_Å": {"O73–Ga5": 2.12, "H74–P2": 3.91, "O73–H74": 0.97}}, {"state": "the saddle", "is": "a saddle", "energy_eV": 0.42, "lengths_Å": {"O73–Ga5": 1.93, "H74–P2": 1.58, "O73–H74": 1.49}, "angles_deg": {"H74–O73–Ga5": 81, "O73–H74–P2": 127}, "imaginary_wavenumber_per_cm": 1063, "stiff_vibrations_per_cm": [1478, 3756], "bonded_neighbours_Å": {"P2": "H74 1.58, Ga4 2.30, Ga14 2.35, Ga5 2.38", "Ga5": "O73 1.93, P17 2.32, P3 2.34, P2 2.38", "O73": "H75 0.97, Ga5 1.93", "H74": "P2 1.58"}, "bader_charges_e": {"P2": -0.73, "Ga5": 1.08, "O73": -1.2, "H74": 0.21, "sum over the atoms from the gas": -0.38}, "gap_eV": {"r²SCAN+rVV10": 1.92, "HSE06-D3(BJ)": 2.4}, "dipole_e_Å": -0.13}, {"state": "the path's end", "is": "a minimum", "energy_eV": -0.8, "lengths_Å": {"O73–Ga5": 1.81, "H74–P2": 1.42, "O73–H74": 3.77}, "stiff_vibrations_per_cm": [2401, 3754], "bonded_neighbours_Å": {"P2": "H74 1.42, Ga4 2.33, Ga14 2.38, Ga5 2.44", "Ga5": "O73 1.81, P3 2.34, P17 2.37, P2 2.44", "O73": "H75 0.97, Ga5 1.81", "H74": "P2 1.42"}, "bader_charges_e": {"P2": -0.14, "Ga5": 1.18, "O73": -1.25, "H74": -0.41, "sum over the atoms from the gas": -1.06}, "gap_eV": {"r²SCAN+rVV10": 1.9, "HSE06-D3(BJ)": 2.39}, "dipole_e_Å": -0.37}]}, "structures": {"about": "Positions in Å of the reacting groups and the atoms that hold them, with the vacuum along +z. The slab is periodic in its plane, so two bonded atoms may be printed a cell apart. The minima and saddles are r²SCAN+rVV10's.", "the path's start": "P2 3.88 1.18 15.18; P3 7.70 1.14 15.15; Ga4 1.95 2.28 14.58; Ga5 5.80 2.44 14.73; Ga14 3.85 -0.02 13.14; P17 5.76 4.02 13.01; O73 5.98 3.83 16.31; H74 6.43 3.45 17.08; H75 6.51 4.63 16.07", "the saddle": "P2 3.82 1.27 14.89; P3 7.69 1.14 15.15; Ga4 1.82 2.35 14.52; Ga5 5.84 2.52 14.80; Ga14 3.85 -0.18 13.05; P17 5.79 4.06 13.06; O73 5.23 2.90 16.59; H74 4.38 1.72 16.30; H75 5.91 2.82 17.28", "the path's end": "P2 3.87 1.38 14.87; P3 7.69 1.11 15.19; Ga4 1.77 2.35 14.56; Ga5 5.95 2.66 15.01; Ga14 3.86 -0.09 13.00; P17 5.78 3.99 13.06; O73 5.69 3.66 16.50; H74 3.71 0.49 15.96; H75 6.21 4.47 16.50"}, "run_times": ["relaxations with the learned potential PET-MAD and D3(BJ) (72 atoms): 32 s on 8 vCPUs (AMD EPYC).", "search for the step's paths with the learned potential PET-MAD and D3(BJ) (75 atoms): 1,188 s on 16 vCPUs (Intel Xeon).", "r²SCAN+rVV10 relaxation in VASP, with the learned potential PET-MAD choosing the steps, 3 runs (72 to 75 atoms): 585 to 681 s each on 32 vCPUs (AMD EPYC, Intel Xeon).", "r²SCAN+rVV10 single point in VASP, after a rough start in RPBE, 6 runs (72 to 75 atoms): 392 to 643 s each on 32 vCPUs (AMD EPYC, Intel Xeon).", "r²SCAN+rVV10 relaxation of a molecule in VASP, with the learned potential PET-MAD choosing the steps (3 atoms): 133 s on 8 vCPUs (Intel Xeon).", "r²SCAN+rVV10 single point of a molecule in VASP, after a rough start in RPBE (3 atoms): 155 s on 8 vCPUs (AMD EPYC).", "r²SCAN+rVV10 search for saddles and their ends in VASP, with the learned potential PET-MAD choosing the steps (75 atoms): 12,146 s on 32 vCPUs (Intel Xeon).", "rev-vdW-DF2 single point of a molecule in VASP, after a rough start in RPBE (3 atoms): 42 s on 8 vCPUs (AMD EPYC).", "RPBE single point of a molecule in VASP, after a rough start in RPBE (3 atoms): 24 s on 8 vCPUs (AMD EPYC).", "HSE06-D3(BJ) single point of a molecule in VASP, after a rough start in RPBE (3 atoms): 37 s on 8 vCPUs (AMD EPYC).", "rev-vdW-DF2 single point in VASP, after a rough start in RPBE, 4 runs (72 to 75 atoms): 207 to 477 s each on 32 vCPUs (AMD EPYC).", "RPBE single point in VASP, after a rough start in RPBE, 4 runs (72 to 75 atoms): 214 to 263 s each on 32 vCPUs (AMD EPYC).", "HSE06-D3(BJ) single point in VASP, after a rough start in RPBE, 4 runs (72 to 75 atoms): 1,766 to 3,946 s each on 32 vCPUs (AMD EPYC).", "r²SCAN+rVV10 force constants by finite differences in VASP, 4 runs (72 to 75 atoms): 8,901 to 16,673 s each on 32 vCPUs (AMD EPYC, Intel Xeon).", "r²SCAN+rVV10 force constants by finite differences in VASP (3 atoms): 594 s on 8 vCPUs (AMD EPYC)."]}